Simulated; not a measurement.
{"formula": "Ca2Pd3ZnAl4", "space_group": "P-4m2", "property": "relaxed structure and formation energy", "method": {"name": "r²SCAN", "program": "dft", "known_error": "On alloys and other crystals with few anions or none in our tests, it missed measured formation enthalpies by 0.05 eV per atom and volumes by 1.5% on average. Its competing phases and elements may have used any of our builds. Put on one zero, their energies agreed within 0.13 meV per atom in nine of ten, but about one magnetic run in fifty ended in another state."}, "notes": ["A learned potential took the relaxation's first steps, and DFT finished it. No distortion of lower symmetry was looked for, except any that an order of spins or orbitals brings, so the crystal may be unstable against one.", "The hull is built from a list of measured and predicted phases of these elements, in the same method. Most of those were relaxed by a learned potential and then loosely by DFT, which in a few left the potential's cell as it was.", "In our tests the cohesive energies of 22 transition metals missed by 0.4 eV per atom on average, and a compound carries its elements' errors in proportion.", "The states at the Fermi level are averaged over about 0.1 eV.", "A label such as Pd1 counts that element's sites, in the structure's order.", "Our list of phases has no other structure of this formula, so none was compared."], "structure": {"cell": {"a": 4.3, "c": 10.28}, "sites": [["Ca", "2g", 0, 0.5, 0.2454], ["Pd", "1a", 0, 0, 0], ["Pd", "2g", 0, 0.5, 0.6297], ["Zn", "1b", 0.5, 0.5, 0], ["Al", "1c", 0.5, 0.5, 0.5], ["Al", "1d", 0, 0, 0.5], ["Al", "2g", 0, 0.5, 0.8712]], "relaxed_in": "r²SCAN", "before_relaxation": {"source": "a calculated one from the Alexandria database", "space_group": "P-4m2", "cell": {"a": 4.319, "c": 10.38}, "sites": [["Ca", "2g", 0, 0.5, 0.2463], ["Pd", "1a", 0, 0, 0], ["Pd", "2g", 0, 0.5, 0.6298], ["Zn", "1b", 0.5, 0.5, 0], ["Al", "1c", 0.5, 0.5, 0.5], ["Al", "1d", 0, 0, 0.5], ["Al", "2g", 0, 0.5, 0.8702]]}}, "values": {"formation_energy_eV_per_atom": -0.667, "energy_above_hull_meV_per_atom": 75, "cohesive_energy_eV_per_atom": 3.9, "band_gap_eV": 0.0, "states_at_fermi_level_per_eV_per_atom": 0.48, "unenhanced_sommerfeld_coefficient_mJ_per_K2_per_mol_of_atoms": 1.13, "density_g_per_cm3": 5.0, "volume_Å3_per_atom": 19.01, "magnetic_order": "none", "dimensions_of_bonding": 3, "is_polar": false, "nearest_neighbours_Å": {"Pd–Al": 2.48, "Zn–Al": 2.53, "Ca–Al": 3.27}, "neighbours": {"Ca": "8 Al (4 at 3.27 and 4 at 3.39 Å), 6 Pd (4 at 3.30 and 2 at 3.31 Å) and 2 Zn at 3.31 Å", "Pd1": "4 Al at 2.53 Å, 4 Zn at 3.04 Å and 4 Ca at 3.31 Å [distorted cuboctahedron]", "Pd2": "5 Al (1 at 2.48 and 4 at 2.53 Å) and 4 Ca at 3.30 Å", "Zn": "4 Al at 2.53 Å, 4 Pd at 3.04 Å and 4 Ca at 3.31 Å [distorted cuboctahedron]", "Al1 and Al2": "4 Pd at 2.53 Å, 4 Al at 3.04 Å and 4 Ca at 3.39 Å [distorted cuboctahedron]", "Al3": "3 Pd (1 at 2.48 and 2 at 2.53 Å), 2 Zn at 2.53 Å and 4 Ca at 3.27 Å"}, "lowest_mixture_of_other_formulas": [{"formula": "CaPd2Al3", "space_group": "P6/mmm", "share_of_atoms": 0.8, "formation_energy_eV_per_atom": -0.808}, {"formula": "CaZn2", "space_group": "Imma", "share_of_atoms": 0.1, "formation_energy_eV_per_atom": -0.318, "structure_is_from": "the Materials Project"}, {"formula": "CaPdZn", "space_group": "Pnma", "share_of_atoms": 0.1, "formation_energy_eV_per_atom": -0.642, "structure_is_from": "the Materials Project"}], "energy_above_that_mixture_meV_per_atom": 75}, "notes_on_the_results": {"notes": ["The formation energy is relative to fcc Ca, fcc Pd (ferromagnetic in r²SCAN, unlike the real metal; the moments lower that metal by about 10 meV per Pd atom), hcp Zn and fcc Al.", "No lower state came from starting with parallel spins."]}, "run_times": {"relaxation_and_ground_state": ["The learned potential PET-MAD, first guess at the structure, which DFT may not use (10 atoms): 10 s on 4 vCPUs (Intel Xeon).", "r²SCAN single point, 5 runs (10 atoms): from 12 s (192 k-points, light settings) to 24 s (486 k-points) on 4 vCPUs (AMD EPYC), summing to 91 s.", "r²SCAN relaxation (10 atoms, 196 k-points, 5 steps): 25 s on 4 vCPUs (AMD EPYC).", "r²SCAN relaxation (10 atoms, 486 k-points, 6 steps): 17 s on 16 vCPUs (AMD EPYC).", "r²SCAN single point with band energies (10 atoms, 256 k-points, bands at 126 k-points): 15 s on 16 vCPUs (AMD EPYC).", "Together these used 17 vCPU-minutes."]}}